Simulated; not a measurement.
{"material": "amorphous Mg₀.₉B₀.₁O₀.₇₆N₀.₁₉ on Ge", "family": "amorphous insulators on silicon, germanium and other cubic channels", "design": {"channel": "Ge", "host": "Mg", "guest": "B", "share": 0.1, "nitrogen": 0.2}, "what": "one periodic stack of amorphous Mg₀.₉B₀.₁O₀.₇₆N₀.₁₉ and Ge(001), with two interfaces", "formula": "Mg77B9Ge88N19O78", "method": "A stack is periodic, with two abrupt interfaces on Ge(001), and has no native oxide, interlayer, hydrogen or fixed charge. The insulator has just enough extra anions to take the electrons of the faces' cut bonds. The insulator was melted and quenched between the faces by the learned potential PET-MAD, with every mass set to 25 u, under restraints that keep the channel whole, its back bonds free of anions, the anions apart and the film unpolarised. Then r²SCAN relaxed it for up to about eight steps at one k-point, with the channel's inner planes held, and lined up the two sides by the potentials at their atoms. The insulator's edges are medians over 6 cells of the glass alone, which PET-MAD quenched and r²SCAN relaxed. They are from PBE0 with 1/ε∞ of exact exchange, in one snapshot of PET-MAD's zero-point and 300 K vibrations. The channel's edges are HSE06's at r²SCAN's lattice, with the valence edge raised as spin–orbit coupling raises r²SCAN's. The code is our DFT code, but for the channel's lattice and spin–orbit shift and the glass's ε∞, which are VASP's.", "check_against_measurements": {"summary": "This method failed its check, against internal photoemission from one group on 12 channels and photoemission from seven groups on silicon. Between channels, a change in the insulator's conduction edge over the channel's valence edge was 0.68 eV off (root mean square), where 0.5 was allowed and predicting no change gives 0.70. A change of insulator was 0.69 eV off for electrons, against 0.64, and 0.87 for holes, against 0.92. Without silica, both were about twice as far off as predicting no change. Against internal photoemission, the conduction edges of insulators other than silica lay 0.5 eV too low on silicon, on average, and 0.5 eV too high on germanium. Barriers for holes were 0.7 eV too high on average, and Al₂O₃'s and HfO₂'s on silicon 0.9 to 2.3 eV too high. Nine of the alloy channels weren't compared, SiGe among them. The channel's gap, which the barrier for electrons subtracts, is unchecked, as are the density, the permittivity and the bonds.", "properties": {}}, "caveats": ["The potential feels no long-range field, and it sets where the ions near the interface end up, and so the interface's dipole. Melting eight pairs again in r²SCAN moved their mean barriers by up to 0.7 eV, and the standard errors leave that out.", "A stack has a gap if r²SCAN gives it over 0.3 eV at its one k-point. The others are averaged in, and the mean is unsound if they are the majority.", "By our own rule, a cell is partly crystallised if its cations' strongest Bragg peak is over half a perfect crystal's. Glassy ones have 0.15 to 0.4 of it, and some lie between.", "The hybrid's gaps of these glasses can miss those of real films by about 2 eV either way. Silica's is 9.9 eV against a measured 8.9 (Afanas'ev and Stesmans, 2000)."], "this_stack": {"electron_barrier_ev": 1.648, "hole_barrier_ev": 1.995, "r2scan_gap_at_one_k_point_ev": 0.911}, "mean_of_all_stacks": {"electron_barrier_ev": null, "hole_barrier_ev": null, "percent_with_a_gap": 40.0}, "partly_crystallised": false, "strongest_bragg_peak_of_the_cations": 0.206, "mean_atom_of_the_channel_faces": {"bonds_to_insulator_anions": 2.0, "bonds_to_insulator_cations": 0.312, "bonds_along_the_face": 0.0, "share_with_under_four_bonds": 0.0}, "largest_force_left_ev_angstrom": 0.078, "quench_ps": 14.1, "structure_from_learned_potential": {"lattice_angstrom": [[11.361, 0.0, 0.0], [0.0, 11.361, 0.0], [0.0, 0.0, 33.534]], "sites_fractional": [["Ge", 0.0115, 0.0262, 0.4212], ["Ge", 0.2264, 0.2396, 0.4264], ["Ge", 0.0, 0.4781, 0.4199], ["Ge", 0.2368, 0.7857, 0.4203], ["Ge", 0.4846, 0.974, 0.424], ["Ge", 0.7775, 0.2984, 0.431], ["Ge", 0.5191, 0.5359, 0.4174], ["Ge", 0.7346, 0.7299, 0.4247], ["Ge", 0.1262, 0.3665, 0.3766], ["Ge", 0.3783, 0.1297, 0.3858], ["Ge", 0.1167, 0.8943, 0.3751], ["Ge", 0.3629, 0.6402, 0.3816], ["Ge", 0.6343, 0.3854, 0.382], ["Ge", 0.8599, 0.1372, 0.3856], ["Ge", 0.6225, 0.8674, 0.3809], ["Ge", 0.8829, 0.6263, 0.3831], ["Ge", 0.9932, 0.2438, 0.3385], ["Ge", 0.2576, 0.0108, 0.3383], ["Ge", 0.999, 0.7524, 0.3387], ["Ge", 0.2515, 0.5008, 0.3392], ["Ge", 0.5031, 0.2539, 0.3418], ["Ge", 0.7489, 0.0008, 0.3412], ["Ge", 0.4963, 0.7493, 0.3379], ["Ge", 0.7568, 0.5057, 0.3388], ["Ge", 0.125, 0.125, 0.2964], ["Ge", 0.375, 0.375, 0.2964], ["Ge", 0.125, 0.625, 0.2964], ["Ge", 0.375, 0.875, 0.2964], ["Ge", 0.625, 0.125, 0.2964], ["Ge", 0.875, 0.375, 0.2964], ["Ge", 0.625, 0.625, 0.2964], ["Ge", 0.875, 0.875, 0.2964], ["Ge", 0.0, 0.0, 0.2541], ["Ge", 0.25, 0.25, 0.2541], ["Ge", 0.0, 0.5, 0.2541], ["Ge", 0.25, 0.75, 0.2541], ["Ge", 0.5, 0.0, 0.2541], ["Ge", 0.75, 0.25, 0.2541], ["Ge", 0.5, 0.5, 0.2541], ["Ge", 0.75, 0.75, 0.2541], ["Ge", 0.125, 0.375, 0.2117], ["Ge", 0.375, 0.125, 0.2117], ["Ge", 0.125, 0.875, 0.2117], ["Ge", 0.375, 0.625, 0.2117], ["Ge", 0.625, 0.375, 0.2117], ["Ge", 0.875, 0.125, 0.2117], ["Ge", 0.625, 0.875, 0.2117], ["Ge", 0.875, 0.625, 0.2117], ["Ge", 0.0, 0.25, 0.1694], ["Ge", 0.25, 0.0, 0.1694], ["Ge", 0.0, 0.75, 0.1694], ["Ge", 0.25, 0.5, 0.1694], ["Ge", 0.5, 0.25, 0.1694], ["Ge", 0.75, 0.0, 0.1694], ["Ge", 0.5, 0.75, 0.1694], ["Ge", 0.75, 0.5, 0.1694], ["Ge", 0.125, 0.125, 0.127], ["Ge", 0.375, 0.375, 0.127], ["Ge", 0.125, 0.625, 0.127], ["Ge", 0.375, 0.875, 0.127], ["Ge", 0.625, 0.125, 0.127], ["Ge", 0.875, 0.375, 0.127], ["Ge", 0.625, 0.625, 0.127], ["Ge", 0.875, 0.875, 0.127], ["Ge", 0.0067, 0.993, 0.0837], ["Ge", 0.2599, 0.2415, 0.0819], ["Ge", 0.0045, 0.4922, 0.0844], ["Ge", 0.2594, 0.7399, 0.086], ["Ge", 0.5071, 0.9951, 0.0819], ["Ge", 0.755, 0.2441, 0.0855], ["Ge", 0.5041, 0.495, 0.0828], ["Ge", 0.7502, 0.7501, 0.0815], ["Ge", 0.1406, 0.3757, 0.0414], ["Ge", 0.381, 0.11, 0.0363], ["Ge", 0.1351, 0.8594, 0.0444], ["Ge", 0.3873, 0.6284, 0.0403], ["Ge", 0.6239, 0.3546, 0.0424], ["Ge", 0.8806, 0.12, 0.0428], ["Ge", 0.6338, 0.8776, 0.0354], ["Ge", 0.8688, 0.6063, 0.0422], ["Ge", 0.9958, 0.262, 0.0037], ["Ge", 0.2808, 0.9456, 0.9984], ["Ge", 0.0196, 0.7125, 0.0057], ["Ge", 0.2483, 0.5155, 0.9965], ["Ge", 0.5279, 0.2157, 0.9934], ["Ge", 0.7501, 0.0305, 0.9927], ["Ge", 0.5033, 0.7555, 0.9919], ["Ge", 0.7662, 0.4542, 0.9975], ["B", 0.3098, 0.5845, 0.6103], ["Mg", 0.2275, 0.8549, 0.7538], ["O", 0.0265, 0.2395, 0.7316], ["Mg", 0.6206, 0.3547, 0.5695], ["O", 0.8402, 0.2938, 0.9048], ["O", 0.8085, 0.6426, 0.5509], ["O", 0.6984, 0.4468, 0.9488], ["Mg", 0.5952, 0.1384, 0.501], ["Mg", 0.6201, 0.633, 0.8191], ["Mg", 0.1156, 0.6417, 0.8], ["Mg", 0.5817, 0.6903, 0.8958], ["Mg", 0.2864, 0.7521, 0.662], ["O", 0.9076, 0.3853, 0.9835], ["O", 0.0467, 0.7758, 0.5349], ["O", 0.701, 0.2665, 0.4772], ["Mg", 0.877, 0.2523, 0.6225], ["O", 0.7421, 0.7798, 0.8944], ["Mg", 0.4783, 0.2534, 0.6732], ["Mg", 0.7763, 0.4665, 0.8851], ["O", 0.1069, 0.7712, 0.9086], ["Mg", 0.4613, 0.6933, 0.7316], ["O", 0.921, 0.0872, 0.6328], ["Mg", 0.7182, 0.8009, 0.7071], ["Mg", 0.2735, 0.4858, 0.4708], ["O", 0.8185, 0.9644, 0.7025], ["O", 0.443, 0.4599, 0.4551], ["Mg", 0.8667, 0.7018, 0.8624], ["Mg", 0.9224, 0.0369, 0.8384], ["Mg", 0.3628, 0.96, 0.4948], ["N", 0.4163, 0.5487, 0.5996], ["O", 0.3302, 0.1135, 0.8536], ["O", 0.3813, 0.7983, 0.7691], ["O", 0.4766, 0.3076, 0.7981], ["O", 0.4222, 0.0246, 0.582], ["Mg", 0.2663, 0.783, 0.9304], ["B", 0.0245, 0.8707, 0.8039], ["O", 0.6766, 0.8595, 0.7692], ["Mg", 0.0538, 0.9911, 0.6189], ["Mg", 0.4542, 0.964, 0.7122], ["B", 0.0206, 0.8675, 0.56], ["Mg", 0.0179, 0.9027, 0.9366], ["Mg", 0.5209, 0.8846, 0.7908], ["O", 0.254, 0.5778, 0.8274], ["Mg", 0.9924, 0.5984, 0.7276], ["Mg", 0.7341, 0.7652, 0.5836], ["Mg", 0.4565, 0.5978, 0.5436], ["O", 0.5919, 0.7692, 0.5398], ["Mg", 0.9737, 0.8, 0.4823], ["Mg", 0.7824, 0.69, 0.9446], ["Mg", 0.0727, 0.484, 0.6395], ["Mg", 0.0853, 0.079, 0.5036], ["N", 0.8977, 0.3872, 0.4488], ["O", 0.3495, 0.8845, 0.4393], ["O", 0.0326, 0.4973, 0.7854], ["Mg", 0.9136, 0.2302, 0.7742], ["Mg", 0.4103, 0.2351, 0.8894], ["O", 0.3111, 0.8541, 0.8762], ["N", 0.9217, 0.5841, 0.6314], ["O", 0.3796, 0.6229, 0.6865], ["O", 0.0919, 0.4626, 0.8924], ["Mg", 0.8835, 0.5054, 0.5715], ["O", 0.6291, 0.6239, 0.4466], ["Mg", 0.9702, 0.8632, 0.7269], ["O", 0.249, 0.312, 0.4728], ["N", 0.1924, 0.6026, 0.614], ["B", 0.6465, 0.1155, 0.8729], ["Mg", 0.3292, 0.2394, 0.5231], ["O", 0.0373, 0.4541, 0.5481], ["Mg", 0.257, 0.0062, 0.5648], ["Mg", 0.0232, 0.3808, 0.4946], ["Mg", 0.5237, 0.7102, 0.6517], ["O", 0.8397, 0.995, 0.9477], ["Mg", 0.0337, 0.392, 0.837], ["O", 0.2582, 0.0866, 0.5129], ["N", 0.6814, 0.9617, 0.6003], ["O", 0.4081, 0.8115, 0.6246], ["O", 0.0118, 0.7685, 0.8293], ["O", 0.8465, 0.4056, 0.8333], ["Mg", 0.3889, 0.3685, 0.6065], ["Mg", 0.139, 0.8782, 0.8643], ["O", 0.0655, 0.9797, 0.6963], ["N", 0.0487, 0.0346, 0.8862], ["Mg", 0.8202, 0.7761, 0.7818], ["O", 0.3815, 0.3924, 0.8668], ["Mg", 0.9619, 0.3653, 0.6996], ["Mg", 0.4628, 0.8597, 0.5721], ["Mg", 0.5213, 0.4966, 0.9502], ["O", 0.9681, 0.2006, 0.8278], ["Mg", 0.3518, 0.9827, 0.6391], ["Mg", 0.9087, 0.1329, 0.9161], ["O", 0.5101, 0.5829, 0.7769], ["N", 0.4925, 0.7728, 0.8456], ["O", 0.1005, 0.7343, 0.7477], ["Mg", 0.1623, 0.1235, 0.9311], ["O", 0.5357, 0.2768, 0.6132], ["Mg", 0.3831, 0.6672, 0.8066], ["O", 0.2065, 0.0722, 0.6191], ["N", 0.5905, 0.6702, 0.9569], ["O", 0.1012, 0.5059, 0.4593], ["O", 0.7885, 0.645, 0.8141], ["N", 0.5684, 0.3195, 0.7178], ["O", 0.7986, 0.3292, 0.5729], ["Mg", 0.4755, 0.4228, 0.7528], ["N", 0.6133, 0.2335, 0.87], ["O", 0.7856, 0.7825, 0.4724], ["Mg", 0.7273, 0.3645, 0.7063], ["O", 0.0746, 0.9757, 0.5561], ["O", 0.4826, 0.0508, 0.7694], ["O", 0.1267, 0.6159, 0.9765], ["Mg", 0.9793, 0.3741, 0.9271], ["O", 0.3005, 0.4275, 0.7511], ["O", 0.8386, 0.2678, 0.6775], ["B", 0.3934, 0.7608, 0.8719], ["O", 0.0974, 0.477, 0.6974], ["O", 0.757, 0.1645, 0.7774], ["Mg", 0.6884, 0.6343, 0.5124], ["O", 0.5475, 0.8097, 0.7002], ["O", 0.9837, 0.967, 0.4687], ["O", 0.8655, 0.7247, 0.7278], ["Mg", 0.6617, 0.8944, 0.5012], ["O", 0.2544, 0.3302, 0.5679], ["N", 0.4827, 0.3082, 0.9501], ["Mg", 0.0424, 0.7182, 0.6179], ["O", 0.3746, 0.6681, 0.8982], ["Mg", 0.5914, 0.2056, 0.7633], ["Mg", 0.542, 0.3851, 0.8469], ["O", 0.5932, 0.4969, 0.5302], ["Mg", 0.14, 0.15, 0.8414], ["O", 0.029, 0.2153, 0.9533], ["N", 0.3798, 0.8441, 0.9722], ["Mg", 0.5431, 0.0993, 0.6126], ["Mg", 0.2744, 0.5103, 0.8883], ["Mg", 0.801, 0.9715, 0.6439], ["Mg", 0.3848, 0.1629, 0.8011], ["Mg", 0.6723, 0.2774, 0.9288], ["O", 0.1161, 0.1328, 0.4411], ["Mg", 0.3093, 0.4107, 0.8125], ["Mg", 0.7237, 0.942, 0.9053], ["O", 0.881, 0.5865, 0.9072], ["N", 0.2782, 0.911, 0.6964], ["N", 0.6554, 0.1412, 0.9701], ["B", 0.1614, 0.9165, 0.6823], ["O", 0.1464, 0.7577, 0.4616], ["O", 0.0014, 0.2225, 0.5216], ["Mg", 0.9415, 0.1154, 0.6925], ["O", 0.1307, 0.8402, 0.6487], ["O", 0.5792, 0.0181, 0.8827], ["O", 0.048, 0.3153, 0.6255], ["O", 0.1395, 0.9166, 0.8043], ["O", 0.2839, 0.2465, 0.9339], ["Mg", 0.2835, 0.4765, 0.6956], ["N", 0.3248, 0.4614, 0.9525], ["Mg", 0.0455, 0.6172, 0.9207], ["O", 0.9506, 0.8501, 0.5933], ["Mg", 0.2115, 0.7373, 0.5164], ["B", 0.8199, 0.6405, 0.6403], ["O", 0.8513, 0.4569, 0.7324], ["O", 0.1789, 0.9729, 0.9579], ["O", 0.2934, 0.5829, 0.5184], ["O", 0.1808, 0.2952, 0.8115], ["O", 0.6185, 0.5314, 0.868], ["B", 0.7145, 0.013, 0.5664], ["N", 0.5337, 0.9952, 0.4737], ["N", 0.9237, 0.9275, 0.7873], ["O", 0.7723, 0.0785, 0.8694], ["Mg", 0.1965, 0.2301, 0.6403], ["Mg", 0.8297, 0.215, 0.5276], ["N", 0.7334, 0.056, 0.5299], ["B", 0.3554, 0.3362, 0.9481], ["O", 0.5016, 0.2624, 0.5248], ["Mg", 0.0802, 0.2952, 0.5681], ["Mg", 0.8547, 0.505, 0.788], ["Mg", 0.7989, 0.2483, 0.8473], ["N", 0.7216, 0.7064, 0.6435], ["O", 0.3185, 0.3348, 0.6591], ["O", 0.3213, 0.8504, 0.5364], ["Mg", 0.7721, 0.0012, 0.7599], ["O", 0.9341, 0.7671, 0.9653], ["Mg", 0.1382, 0.3665, 0.7569], ["Mg", 0.2, 0.4994, 0.5585], ["O", 0.473, 0.0777, 0.6668], ["Mg", 0.5585, 0.383, 0.49], ["Mg", 0.423, 0.9759, 0.8682]]}, "structure_after_r2scan": {"lattice_angstrom": [[11.361, 0.0, 0.0], [0.0, 11.361, 0.0], [0.0, 0.0, 33.534]], "sites_fractional": [["Ge", 0.0122, 0.0284, 0.4202], ["Ge", 0.2272, 0.238, 0.4265], ["Ge", 0.9959, 0.4769, 0.4201], ["Ge", 0.2371, 0.786, 0.4191], ["Ge", 0.4819, 0.9728, 0.4244], ["Ge", 0.7714, 0.2999, 0.4306], ["Ge", 0.5155, 0.5381, 0.4185], ["Ge", 0.7313, 0.7306, 0.425], ["Ge", 0.1252, 0.367, 0.3775], ["Ge", 0.3788, 0.1284, 0.3861], ["Ge", 0.1169, 0.895, 0.3746], ["Ge", 0.3627, 0.6406, 0.3814], ["Ge", 0.6298, 0.3887, 0.3822], ["Ge", 0.8589, 0.1386, 0.386], ["Ge", 0.6203, 0.8687, 0.3814], ["Ge", 0.8827, 0.6287, 0.3841], ["Ge", 0.9935, 0.2438, 0.3384], ["Ge", 0.2582, 0.0111, 0.3378], ["Ge", 0.9985, 0.7527, 0.3382], ["Ge", 0.2508, 0.4999, 0.3389], ["Ge", 0.5025, 0.254, 0.3412], ["Ge", 0.7491, 0.0012, 0.3409], ["Ge", 0.4971, 0.7496, 0.3375], ["Ge", 0.7566, 0.5062, 0.339], ["Ge", 0.125, 0.125, 0.2964], ["Ge", 0.375, 0.375, 0.2964], ["Ge", 0.125, 0.625, 0.2964], ["Ge", 0.375, 0.875, 0.2964], ["Ge", 0.625, 0.125, 0.2964], ["Ge", 0.875, 0.375, 0.2964], ["Ge", 0.625, 0.625, 0.2964], ["Ge", 0.875, 0.875, 0.2964], ["Ge", 0.0, 0.0, 0.2541], ["Ge", 0.25, 0.25, 0.2541], ["Ge", 0.0, 0.5, 0.2541], ["Ge", 0.25, 0.75, 0.2541], ["Ge", 0.5, 0.0, 0.2541], ["Ge", 0.75, 0.25, 0.2541], ["Ge", 0.5, 0.5, 0.2541], ["Ge", 0.75, 0.75, 0.2541], ["Ge", 0.125, 0.375, 0.2117], ["Ge", 0.375, 0.125, 0.2117], ["Ge", 0.125, 0.875, 0.2117], ["Ge", 0.375, 0.625, 0.2117], ["Ge", 0.625, 0.375, 0.2117], ["Ge", 0.875, 0.125, 0.2117], ["Ge", 0.625, 0.875, 0.2117], ["Ge", 0.875, 0.625, 0.2117], ["Ge", 0.0, 0.25, 0.1694], ["Ge", 0.25, 0.0, 0.1694], ["Ge", 0.0, 0.75, 0.1694], ["Ge", 0.25, 0.5, 0.1694], ["Ge", 0.5, 0.25, 0.1694], ["Ge", 0.75, 0.0, 0.1694], ["Ge", 0.5, 0.75, 0.1694], ["Ge", 0.75, 0.5, 0.1694], ["Ge", 0.125, 0.125, 0.127], ["Ge", 0.375, 0.375, 0.127], ["Ge", 0.125, 0.625, 0.127], ["Ge", 0.375, 0.875, 0.127], ["Ge", 0.625, 0.125, 0.127], ["Ge", 0.875, 0.375, 0.127], ["Ge", 0.625, 0.625, 0.127], ["Ge", 0.875, 0.875, 0.127], ["Ge", 0.0038, 0.9956, 0.0848], ["Ge", 0.2558, 0.2452, 0.0828], ["Ge", 0.0016, 0.4935, 0.0851], ["Ge", 0.2553, 0.7437, 0.0865], ["Ge", 0.5033, 0.9987, 0.0825], ["Ge", 0.7525, 0.2469, 0.0863], ["Ge", 0.4994, 0.4991, 0.0837], ["Ge", 0.7474, 0.7529, 0.0824], ["Ge", 0.1358, 0.3785, 0.0419], ["Ge", 0.3739, 0.1142, 0.0376], ["Ge", 0.1296, 0.8639, 0.0453], ["Ge", 0.3804, 0.6312, 0.0409], ["Ge", 0.6178, 0.3584, 0.0445], ["Ge", 0.877, 0.1218, 0.0439], ["Ge", 0.628, 0.8802, 0.0364], ["Ge", 0.8642, 0.6086, 0.0437], ["Ge", 0.9898, 0.2647, 0.0055], ["Ge", 0.2715, 0.9521, 0.9996], ["Ge", 0.0112, 0.7187, 0.0081], ["Ge", 0.2387, 0.5209, 0.9975], ["Ge", 0.5192, 0.2242, 0.9967], ["Ge", 0.7418, 0.0374, 0.9954], ["Ge", 0.4933, 0.7607, 0.9943], ["Ge", 0.7582, 0.4573, 0.9999], ["B", 0.2966, 0.5825, 0.6114], ["Mg", 0.2147, 0.8639, 0.7566], ["O", 0.0153, 0.2274, 0.7328], ["Mg", 0.6118, 0.3485, 0.5702], ["O", 0.8286, 0.2987, 0.9074], ["O", 0.7975, 0.6394, 0.5527], ["O", 0.691, 0.4514, 0.9516], ["Mg", 0.5905, 0.1362, 0.5011], ["Mg", 0.5984, 0.6335, 0.8248], ["Mg", 0.1011, 0.6495, 0.8067], ["Mg", 0.5705, 0.7054, 0.8996], ["Mg", 0.2759, 0.7516, 0.6631], ["O", 0.8994, 0.3883, 0.9868], ["O", 0.0407, 0.7746, 0.532], ["O", 0.6963, 0.2645, 0.4772], ["Mg", 0.8703, 0.2438, 0.6235], ["O", 0.7305, 0.7895, 0.8984], ["Mg", 0.4643, 0.2489, 0.675], ["Mg", 0.7568, 0.4773, 0.8907], ["O", 0.0887, 0.7783, 0.9129], ["Mg", 0.4436, 0.6925, 0.7343], ["O", 0.9147, 0.078, 0.6359], ["Mg", 0.707, 0.7975, 0.7108], ["Mg", 0.2684, 0.483, 0.4707], ["O", 0.8082, 0.9564, 0.7056], ["O", 0.4411, 0.466, 0.4575], ["Mg", 0.8546, 0.7127, 0.8662], ["Mg", 0.9046, 0.057, 0.8365], ["Mg", 0.3575, 0.9579, 0.4949], ["N", 0.4028, 0.5468, 0.6003], ["O", 0.3214, 0.1073, 0.8602], ["O", 0.3651, 0.7971, 0.7727], ["O", 0.4674, 0.3083, 0.8012], ["O", 0.4132, 0.0218, 0.5835], ["Mg", 0.2496, 0.7851, 0.9338], ["B", 0.0105, 0.8808, 0.8078], ["O", 0.6618, 0.8633, 0.7716], ["Mg", 0.0443, 0.9855, 0.6173], ["Mg", 0.4419, 0.9634, 0.7137], ["B", 0.0143, 0.8636, 0.558], ["Mg", 0.0029, 0.9118, 0.9399], ["Mg", 0.5053, 0.8859, 0.7925], ["O", 0.2397, 0.5708, 0.8296], ["Mg", 0.9988, 0.5998, 0.7356], ["Mg", 0.7277, 0.7661, 0.5841], ["Mg", 0.4461, 0.5918, 0.5443], ["O", 0.587, 0.7714, 0.5409], ["Mg", 0.973, 0.7984, 0.4789], ["Mg", 0.771, 0.7016, 0.9483], ["Mg", 0.0558, 0.4805, 0.6408], ["Mg", 0.0811, 0.0787, 0.5027], ["N", 0.8881, 0.3918, 0.4488], ["O", 0.3464, 0.8853, 0.4395], ["O", 0.001, 0.5194, 0.7933], ["Mg", 0.8883, 0.2576, 0.7735], ["Mg", 0.4003, 0.2311, 0.8929], ["O", 0.2941, 0.8544, 0.8798], ["N", 0.9078, 0.582, 0.6325], ["O", 0.3624, 0.6217, 0.6895], ["O", 0.0726, 0.4662, 0.8936], ["Mg", 0.8715, 0.5022, 0.5729], ["O", 0.6258, 0.6257, 0.4474], ["Mg", 0.9568, 0.8568, 0.7311], ["O", 0.2571, 0.3083, 0.4727], ["N", 0.179, 0.5987, 0.6158], ["B", 0.6322, 0.1205, 0.8762], ["Mg", 0.3252, 0.2363, 0.5244], ["O", 0.0262, 0.454, 0.5486], ["Mg", 0.2494, 0.0022, 0.5648], ["Mg", 0.0074, 0.3845, 0.4949], ["Mg", 0.5161, 0.7147, 0.6538], ["O", 0.8297, 0.0039, 0.9501], ["Mg", 0.9896, 0.4083, 0.8408], ["O", 0.2533, 0.0847, 0.5136], ["N", 0.6748, 0.9661, 0.6023], ["O", 0.3986, 0.8099, 0.626], ["O", 0.0025, 0.7796, 0.8342], ["O", 0.8098, 0.4193, 0.8377], ["Mg", 0.381, 0.3696, 0.6089], ["Mg", 0.1231, 0.885, 0.8681], ["O", 0.0571, 0.9712, 0.7029], ["N", 0.0332, 0.0429, 0.8869], ["Mg", 0.8017, 0.7801, 0.7864], ["O", 0.3613, 0.3855, 0.8689], ["Mg", 0.9513, 0.3619, 0.704], ["Mg", 0.4536, 0.8573, 0.5728], ["Mg", 0.5126, 0.5047, 0.9462], ["O", 0.9585, 0.2258, 0.8276], ["Mg", 0.3411, 0.9813, 0.6402], ["Mg", 0.8992, 0.1389, 0.9167], ["O", 0.4944, 0.5804, 0.7809], ["N", 0.4751, 0.7734, 0.8498], ["O", 0.0912, 0.7407, 0.7539], ["Mg", 0.1537, 0.1276, 0.93], ["O", 0.525, 0.2751, 0.6149], ["Mg", 0.366, 0.6654, 0.8095], ["O", 0.1961, 0.0673, 0.619], ["N", 0.5811, 0.6759, 0.9596], ["O", 0.0962, 0.5001, 0.4605], ["O", 0.7651, 0.6543, 0.8205], ["N", 0.5534, 0.3113, 0.7202], ["O", 0.7905, 0.3222, 0.5736], ["Mg", 0.4632, 0.4189, 0.7547], ["N", 0.5966, 0.2378, 0.8749], ["O", 0.7832, 0.7839, 0.4724], ["Mg", 0.7141, 0.3444, 0.7085], ["O", 0.0672, 0.9731, 0.5552], ["O", 0.4665, 0.0502, 0.7729], ["O", 0.1166, 0.622, 0.9785], ["Mg", 0.967, 0.3761, 0.9299], ["O", 0.2872, 0.4172, 0.7512], ["O", 0.8326, 0.2661, 0.678], ["B", 0.3738, 0.7593, 0.8755], ["O", 0.0781, 0.4799, 0.6988], ["O", 0.744, 0.1638, 0.7835], ["Mg", 0.6787, 0.6331, 0.5138], ["O", 0.5353, 0.8061, 0.7037], ["O", 0.9842, 0.966, 0.4673], ["O", 0.8528, 0.7121, 0.7348], ["Mg", 0.6591, 0.8939, 0.5015], ["O", 0.2434, 0.323, 0.571], ["N", 0.4732, 0.3181, 0.9544], ["Mg", 0.032, 0.7154, 0.6197], ["O", 0.3527, 0.6672, 0.9016], ["Mg", 0.5755, 0.2023, 0.7676], ["Mg", 0.5243, 0.3866, 0.8504], ["O", 0.5851, 0.4944, 0.5319], ["Mg", 0.133, 0.1334, 0.8389], ["O", 0.0207, 0.2194, 0.9551], ["N", 0.3682, 0.8478, 0.9744], ["Mg", 0.5343, 0.0968, 0.6139], ["Mg", 0.2591, 0.5085, 0.8893], ["Mg", 0.7912, 0.9652, 0.647], ["Mg", 0.3669, 0.1632, 0.8056], ["Mg", 0.6625, 0.2804, 0.932], ["O", 0.1152, 0.1341, 0.4415], ["Mg", 0.294, 0.4001, 0.8128], ["Mg", 0.7157, 0.9516, 0.9075], ["O", 0.8671, 0.5964, 0.9113], ["N", 0.2689, 0.9097, 0.6978], ["N", 0.646, 0.148, 0.9743], ["B", 0.1503, 0.9133, 0.685], ["O", 0.1466, 0.7531, 0.4601], ["O", 0.993, 0.2219, 0.5202], ["Mg", 0.9404, 0.1072, 0.6948], ["O", 0.1164, 0.839, 0.6512], ["O", 0.5681, 0.0216, 0.8872], ["O", 0.0371, 0.3122, 0.6241], ["O", 0.1236, 0.9343, 0.8085], ["O", 0.277, 0.2462, 0.9383], ["Mg", 0.2659, 0.4761, 0.697], ["N", 0.309, 0.4644, 0.9534], ["Mg", 0.0334, 0.6205, 0.9223], ["O", 0.9464, 0.8438, 0.5919], ["Mg", 0.2061, 0.7335, 0.5153], ["B", 0.809, 0.6427, 0.6416], ["O", 0.8338, 0.4093, 0.7449], ["O", 0.1678, 0.9799, 0.9598], ["O", 0.2845, 0.5773, 0.5193], ["O", 0.2115, 0.2431, 0.8031], ["O", 0.5923, 0.5356, 0.8765], ["B", 0.7073, 0.0135, 0.5676], ["N", 0.5287, 0.9925, 0.4747], ["N", 0.9075, 0.9301, 0.7907], ["O", 0.7594, 0.0875, 0.8714], ["Mg", 0.1913, 0.2319, 0.6332], ["Mg", 0.8213, 0.2116, 0.5269], ["N", 0.7275, 0.0536, 0.5307], ["B", 0.3446, 0.3398, 0.951], ["O", 0.4984, 0.2605, 0.526], ["Mg", 0.0663, 0.295, 0.5668], ["Mg", 0.8266, 0.5156, 0.7907], ["Mg", 0.7763, 0.2576, 0.849], ["N", 0.7144, 0.7141, 0.6458], ["O", 0.3043, 0.3319, 0.6606], ["O", 0.3143, 0.8469, 0.5364], ["Mg", 0.7599, 0.0035, 0.7621], ["O", 0.9194, 0.7798, 0.9706], ["Mg", 0.16, 0.2993, 0.7521], ["Mg", 0.189, 0.4972, 0.5596], ["O", 0.4631, 0.0745, 0.6681], ["Mg", 0.555, 0.3814, 0.4905], ["Mg", 0.4142, 0.9703, 0.8715]]}, "definitions": "The barrier for holes is the channel's valence edge less the insulator's, and that for electrons is the insulator's conduction edge less the channel's. By our own rule, the glass's valence edge passes over one filled level for every 20 anions, which in oxides usually puts it 0.2 to 0.7 eV under the highest, and with nitrogen can put it further. Its conduction edge passes over up to as many empty levels that are spread over fewer than ten atoms.", "notes_on_the_results": {"why_null": "Most of this design's stacks have no gap, so charge can cross their interfaces and pin the line-up. The mean barriers are left null, as are those of each stack with no gap."}, "run_times": ["r²SCAN and HSE06 on the channel's crystal in our DFT code (8 atoms): 44 s on 16 vCPUs (Intel Xeon).", "melt, quench and vibrations of the glass with PET-MAD, 6 runs (135 atoms): 2,347 to 3,292 s each on 4 vCPUs (AMD EPYC, Intel Xeon).", "r²SCAN relaxation of the glass in our DFT code, 6 runs (135 atoms): 125 to 458 s each on 16 vCPUs (AMD EPYC, Intel Xeon).", "levels of the glass in our DFT code, once with HSE06 and twice with dielectric-dependent PBE0, 6 runs (135 atoms): 341 to 858 s each on 16 vCPUs (AMD EPYC, Intel Xeon).", "melt and quench of the insulator on the channel with PET-MAD, 10 runs (271 atoms): 1,318 to 2,472 s each on 16 vCPUs (AMD EPYC).", "r²SCAN relaxation of the stack in our DFT code, 10 runs (271 atoms): 247 to 940 s each on 16 vCPUs (AMD EPYC, Intel Xeon)."]}